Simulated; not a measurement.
{"formula": "Ag2In2Te3S", "space_group": "C2", "property": "point defect", "of": {"defect": "Ag vacancy"}, "method": {"name": "HSE06 supercell at one k-point, with the atoms held where r²SCAN+rVV10 left them after a search in PBEsol, and corrected for its size", "program": "VASP 6.6.1, with our DFT code for the band gap and the permittivities, and pydefect 0.10.1 for the correction", "known_error": "This sort of defect wasn't checked systematically, but donors' levels deeper than 0.1 eV were 0.3 eV from measured ones on average, and anion vacancies' 0.5 eV."}, "notes": ["Charges from +1 to −1 were calculated, in a supercell of 48 atoms whose images lie 11.8 Å apart. There, at one mean-value k-point, away from Γ, VASP relaxed six defect structures with PBEsol, and then, with r²SCAN+rVV10, the best at each charge that the defect held. A relaxation stops, often at its first step in the second functional, once it is predicted to gain under 4 meV more in the first or 8 meV in the second, and that gain is counted. One that runs out of steps may have up to 50 meV left. The size correction (after Kumagai and Oba) uses a static permittivity of 11.6 to 12.4 by axis.", "A shallow level's depth isn't the hybrid's own, since the model takes its mass and permittivity from the study in r²SCAN.", "The remaining notes are on the crystal's structure and ground state.", "r²SCAN+rVV10 puts Cu's and Ag's filled d levels too high, so such a compound's gap is typically 0.6 to 1.1 eV too narrow, and can close.", "With spin–orbit coupling a gap in r²SCAN+rVV10 is usually too narrow, so it needn't be nearer the real one than the gap without."], "caution": "Some of these results are doubtful; see the notes after them.", "values": {"host_band_gap_eV": 1.06, "stable_charges": [0, -1], "transition_levels": [{"charges": "0/-1", "above_valence_band_eV": 0.04, "below_conduction_band_eV": 1.02, "kind": "shallow acceptor"}]}, "structure": {"cell": {"a": 13.753, "b": 6.366, "c": 6.272, "beta": 116.12}, "sites": [["Ag", "4c", 0.1113, 0, 0.8247], ["In", "4c", 0.1216, 0.4691, 0.3816], ["Te", "2a", 0, 0.735, 0], ["Te", "4c", 0.248, 0.2225, 0.2353], ["S", "2b", 0, 0.2532, 0.5]], "relaxed_in": "r²SCAN+rVV10", "starting_structure": "a calculated one, made by putting other elements into a structure from the Materials Project or the Crystallography Open Database and relaxing it with the learned potential PET-OMat"}, "ground_state": {"method": "r²SCAN+rVV10", "program": "our DFT code", "energy_above_hull_meV_per_atom": 22, "magnetic_order": "none"}, "notes_on_the_results": {"notes": ["VASP then ran HSE06 on two of the defect's structures and on the perfect cell, with the atoms held. Those are the states that were stable in r²SCAN or might become so, and the hybrid hasn't tested any other charge. The valence-band top is the perfect cell's highest level, moved by r²SCAN's step from its k-point to the true top, and the gap of 1.1 eV is HSE06's by our DFT code. These values leave out spin–orbit coupling, which narrows the ground state's gap by 0.11 eV.", "As the Fermi level rises through the gap, the defect's charge goes from 0 to −1. (0/−1) is shallow: no deeper state of its hole was found, and a hydrogen-like model with a calculated band mass of 0.4 free-electron masses binds it by roughly 0.039 eV. No positive state was found to be stable in the gap.", "Counting from the valence-band top, the study from r²SCAN+rVV10's energies, in the same gap, has (0/−1) shallow, about 0.039 eV from the valence-band top by a hydrogen-like model.", "At a charge of −1, its nearest S (at first 2.52 Å away) moves about 0.15 Å inwards, and its 3 nearest Te (at first 2.77 to 2.81 Å away) move about 0.25 Å inwards.", "In HSE06 some of the charge is in a band at a charge of 0, so that state is left out.", "These further numbers aren't settled. A state at a charge of 0 isn't counted, since some of the charge is in a band. If it is counted, then by HSE06's own states, at 0 and −1, (0/−1) lies 0.07 eV above the valence-band top. The energy of so spread a hole depends on the cell. At its one k-point, the perfect crystal's highest filled level lies 0.10 eV below the valence-band top, and the hole gains up to 0.09 eV by exchange with itself."]}, "run_times": {"this_property": ["Our DFT code, r²SCAN single point, 2 runs (8 atoms): 9 s (36 k-points) and 50 s (147 k-points) on 4 vCPUs.", "Our DFT code, r²SCAN single point with band energies, 3 runs (8 atoms): from 18 s (96 k-points, bands at 5 k-points) to 88 s (96 k-points, bands at 141 k-points) on 4 vCPUs, summing to 2.1 min.", "Our DFT code, HSE06 single point with band energies (8 atoms, 60 k-points, bands at 1 k-point): 2.1 min on 16 vCPUs (AMD EPYC).", "Our DFT code, HSE06 single point (8 atoms, 60 k-points): 2.0 min on 16 vCPUs (AMD EPYC).", "Our DFT code, r²SCAN DFPT Γ-point phonons, permittivity and Born charges with their ground state (8 atoms, 147 k-points, further k-points of its own for the field's response): 9.1 min on 4 vCPUs (Intel Xeon 6975P-C).", "pydefect, finite-size charge corrections, 6 runs: 2 to 3 s each on 4 vCPUs, summing to 14 s.", "Its runs, timed or not, include those on the perfect crystal, and the semilocal search for the defect's structures."]}}